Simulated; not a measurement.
{"formula": "Ca2IrAl", "space_group": "R3m", "property": "optical response and colour of a metal", "method": {"name": "r²SCAN+rVV10", "program": "dft", "known_error": "In our tests on 21 metals, its reflectance near 633 nm missed the measured one by 4 percentage points in the median, but by 19 to 28 in copper, TiN and AuAl₂, and in an earlier test by 38 in VN."}, "notes": ["The spectrum is that of independent particles, without local fields or spin–orbit coupling. The free electrons' damping isn't calculated, but taken as 0.1 eV. The transitions between bands are smeared by 0.1 eV, and their lifetimes, which would smooth peaks and dips, are left out.", "A reflectance is a flat surface's at normal incidence, and the colour is that of its mirror reflection in daylight. They and ε are means over polarisations. The film is free-standing and has that mean ε, and the sunlight is AM1.5G. The sphere is far smaller than the wavelength, and a value for a range is a mean over photon energy. The dip is the lowest clear local minimum from 390 to 750 nm, and its place is only rough.", "Local fields would change ε most for light polarised perpendicular to its layers.", "The lowest plasmon is taken as the first energy at which ε₁ rises through zero with an ε₂ under 2, or under 5 if that zero is sharp. The strongest peak of energy loss can lie far higher. Over 8 eV ε₁ often grazes zero, so the plasmon can be many eV wide, and another zero could have counted. Its energy hasn't been tested against measurement."], "structure": {"cell": {"a": 4.201, "c": 22.257}, "sites": [["Ca", "3a", 0, 0, 0], ["Ca", "3a", 0, 0, 0.1764], ["Ir", "3a", 0, 0, 0.4211], ["Al", "3a", 0, 0, 0.755]], "relaxed_in": "r²SCAN+rVV10", "starting_structure": "a calculated one from the Alexandria database"}, "values": {"unscreened_plasma_energy_of_free_electrons_eV": 3.9, "polarisation_of_plasmon_and_onset": "none, as they are those of the mean ε", "lowest_plasmon_eV": 8.8, "interband_onset_eV": null, "reflectance_percent": {"450 nm": 50, "550 nm": 43, "633 nm": 38, "650 nm": 40}, "permittivity_at_633_nm": {"ε1": 0.7, "ε2": 9.7}, "dip_in_reflectance": {"wavelength_nm": 610, "reflectance_percent": 36}, "interband_ε2": {"0.5 eV": 58, "0.75 eV": 50, "1 eV": 16, "1.25 eV": 7.7, "1.5 eV": 4.7, "2 eV": 9.5, "3 eV": 6.8, "5 eV": 3.1}, "colour_CIELAB": {"L*": 72, "a*": -5, "b*": -10, "C*": 11}, "sunlight_absorbed_by_an_opaque_piece_percent": 41, "daylight_through_a_10_nm_film_percent": 34, "width_of_hyperbolic_range_eV": 0.0, "absorption_of_a_small_sphere_in_water_um2_per_um3": {"400 to 700 nm": 23, "700 to 1350 nm": 14}, "mean_interband_ε2_from_800_to_2500_nm": 26}, "ground_state": {"method": "r²SCAN+rVV10", "program": "dft", "energy_above_hull_meV_per_atom": 55, "magnetic_order": "none"}, "notes_on_the_results": {"notes": ["The mean ε₁ first rises through zero at 1.69 eV, but with an ε₂ of 7.3 that is too damped to count as a plasmon. The lowest zero that is sharp, or has little loss, is the plasmon at 8.80 eV.", "Up to 8 eV, the mean ε₂ of the transitions between bands has a local peak of 15 at 2.3 eV. It is already over 1 at 0.3 eV, the lowest energy that is looked at, so no onset is given. A clear window, in which it stays under 1 just above the plasmon, is looked for only where the plasmon lies under 5 eV.", "At 633 nm, by axis, ε is 0.89 + 13i across c and 0.33 + 3.2i along c. Depending on the polarisation, it reflects 45% across c and 22% along c, a contrast of 23 points.", "Between 0.5 and 5 eV, a small sphere of it in water absorbs with its most prominent peak at 3.82 eV, where its cross-section for each volume is 101 μm² per μm³ and ε is −2.6 + 3.0i for the polarisation that absorbs most. The sphere's plasmon needs ε₁ near −3.5 and a small ε₂.", "From 4.54 eV to 7.08 eV, ε₁ is negative for one polarisation and positive for another, and that is the widest of several such stretches. But to count as hyperbolic it has to be larger in size than ε₂ in both, and no such range is 0.05 eV wide. Within that stretch it comes nearest at 4.92 eV, where ε is −1.3 + 3.1i across c and 1.5 + 2.9i along c."]}, "run_times": {"this_property": ["r²SCAN+rVV10 single point with independent-particle optics (4 atoms, 500 k-points, 68 bands, k·p interpolation between the k-points): 35 s on 4 vCPUs (AMD EPYC)."]}}